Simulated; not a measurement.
{"formula": "Rh4Zn2InGa", "space_group": "P4/mmm", "property": "relaxed structure and formation energy", "method": {"name": "r²SCAN", "program": "dft", "known_error": "On alloys and other crystals with few anions or none in our tests, it missed measured formation enthalpies by 0.05 eV per atom and volumes by 1.5% on average. Its competing phases and elements may have used any of our builds. Put on one zero, their energies agreed within 0.13 meV per atom in nine of ten, but about one magnetic run in fifty ended in another state."}, "notes": ["A learned potential took the relaxation's first steps, and DFT finished it. No distortion of lower symmetry was looked for, except any that an order of spins or orbitals brings, so the crystal may be unstable against one.", "The hull is built from a list of measured and predicted phases of these elements, in the same method. Most of those were relaxed by a learned potential and then loosely by DFT, which in a few left the potential's cell as it was.", "In our tests the cohesive energies of 22 transition metals missed by 0.4 eV per atom on average, and a compound carries its elements' errors in proportion.", "The states at the Fermi level are averaged over about 0.1 eV.", "A label such as Zn1 counts that element's sites, in the structure's order.", "Our list of phases has no other structure of this formula, so none was compared."], "values": {"formation_energy_eV_per_atom": -0.586, "energy_above_hull_meV_per_atom": 6, "cohesive_energy_eV_per_atom": 4.33, "band_gap_eV": 0.0, "states_at_fermi_level_per_eV_per_atom": 0.29, "unenhanced_sommerfeld_coefficient_mJ_per_K2_per_mol_of_atoms": 0.69, "density_g_per_cm3": 10.68, "volume_Å3_per_atom": 14.12, "magnetic_order": "none", "dimensions_of_bonding": 3, "is_polar": false, "nearest_neighbours_Å": {"Rh–Ga": 2.59, "Rh–Zn": 2.59, "Rh–In": 2.68}, "neighbours": {"Rh": "4 Zn (2 at 2.59 and 2 at 2.68 Å), 2 Ga at 2.59 Å, 2 In at 2.68 Å and 5 Rh (1 at 2.91 and 4 at 3.04 Å)", "Zn1": "8 Rh at 2.59 Å, 4 Ga at 3.04 Å and 2 In at 3.07 Å", "Zn2": "8 Rh at 2.68 Å, 4 In at 3.04 Å and 2 Ga at 3.07 Å", "In": "8 Rh at 2.68 Å and 6 Zn (4 at 3.04 and 2 at 3.07 Å)", "Ga": "8 Rh at 2.59 Å and 6 Zn (4 at 3.04 and 2 at 3.07 Å)"}, "lowest_mixture_of_other_formulas": [{"formula": "Rh2ZnGa", "space_group": "Fm-3m", "share_of_atoms": 0.5, "formation_energy_eV_per_atom": -0.676, "structure_is_from": "the Materials Project"}, {"formula": "Rh2ZnIn", "space_group": "Fm-3m", "share_of_atoms": 0.5, "formation_energy_eV_per_atom": -0.507, "structure_is_from": "the Materials Project"}], "energy_above_that_mixture_meV_per_atom": 6}, "structure": {"cell": {"a": 4.292, "c": 6.132}, "sites": [["Rh", "4i", 0, 0.5, 0.2376], ["Zn", "1a", 0, 0, 0], ["Zn", "1d", 0.5, 0.5, 0.5], ["In", "1b", 0, 0, 0.5], ["Ga", "1c", 0.5, 0.5, 0]], "relaxed_in": "r²SCAN", "before_relaxation": {"source": "a calculated one from the Open Quantum Materials Database", "space_group": "P4/mmm", "cell": {"a": 4.349, "c": 6.187}, "sites": [["Rh", "4i", 0, 0.5, 0.2379], ["Zn", "1a", 0, 0, 0], ["Zn", "1d", 0.5, 0.5, 0.5], ["In", "1b", 0, 0, 0.5], ["Ga", "1c", 0.5, 0.5, 0]]}}, "notes_on_the_results": {"notes": ["The formation energy is relative to fcc Rh, hcp Zn, tetragonal In and α-Ga.", "No lower state came from starting with parallel spins."]}, "run_times": {"relaxation_and_ground_state": ["The learned potential PET-MAD, first guess at the structure, which DFT may not use (8 atoms): 9 s on 4 vCPUs (AMD EPYC).", "r²SCAN single point, 5 runs (8 atoms): from 6 s (256 k-points, light settings) to 11 s (256 k-points, spin-polarised, light settings) on 4 vCPUs (AMD EPYC), summing to 46 s.", "r²SCAN relaxation (8 atoms, 360 k-points, 4 steps): 14 s on 4 vCPUs (AMD EPYC).", "r²SCAN single point with band energies (8 atoms, 392 k-points, bands at 193 k-points): 16 s on 4 vCPUs (AMD EPYC).", "Together these used 5.7 vCPU-minutes."]}}